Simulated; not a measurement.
{"formula": "ZrRhBi", "space_group": "F-43m", "property": "second-order optical susceptibility", "method": {"name": "r²SCAN perturbation theory to third order, for the electrons at low frequency with the ions held", "program": "The DFT code, with our own scripts for the figures over directions", "known_error": "In our tests on CdTe, ZnGeP₂, GaAs and ZnO, whose gaps in r²SCAN are under 1.5 eV, the largest entries were 1.2, 1.2, 1.35 and 3.2 times those measured with infrared light (ZnO's by Zu et al., arXiv:2304.14532), and a smaller entry was far rougher."}, "notes": ["The response has local fields but no excitons, and keeps r²SCAN's own gap, which is about 1.2 eV on its k-mesh, though a mesh can miss the band edges.", "d is half of χ⁽²⁾, in Voigt's notation with x, y and z along a, b and c. Symmetry, and Kleinman's at low frequency, gives the entries that aren't listed, and all change sign in the inverted crystal.", "A powder's d is Kurtz and Perry's root mean square over orientations, which ignores phase matching. The largest d is a size, without its sign.", "A direction in square brackets is a lattice vector's.", "If spin–orbit coupling, which this response leaves out, makes the real gap narrower than r²SCAN's is without it, the electrons' response is probably larger, and if it closes or inverts the gap these values don't hold.", "The tests that give the known error had no compound of Bi."], "caution": "The crystal's structure or ground state is in some doubt; see the notes after the results.", "values": {"powder_d_pm_per_V": 174, "largest_d_with_pump_and_harmonic_polarised_alike_pm_per_V": 238, "light_polarised_for_that_d": "along [111]", "d_pm_per_V": {"d14": -206}, "refractive_index": 4.161, "miller_ratio_pm_per_V": 0.04}, "structure": {"cell": {"a": 6.406}, "sites": [["Zr", "4a", 0, 0, 0], ["Rh", "4c", 0.25, 0.25, 0.25], ["Bi", "4b", 0.5, 0.5, 0.5]], "relaxed_in": "r²SCAN", "starting_structure": "a calculated one, made by putting other elements into a structure from the Materials Project or the Crystallography Open Database and relaxing it with the learned potential PET-OMat"}, "ground_state": {"method": "r²SCAN", "program": "dft", "energy_above_hull_meV_per_atom": 0, "magnetic_order": "none"}, "notes_on_the_results": {"notes": ["Miller's ratio is the powder's d over the cube of the mean linear susceptibility. The run bounds its own numerical error at 0.78 pm/V in an entry of d.", "The remaining notes are on the crystal's structure and ground state.", "Spin–orbit coupling narrows the gap in r²SCAN little, if at all. In our tests on such compounds of Pb, Bi or Po, that gap was typically 20 to 30% narrower than HSE06's, which may itself be too wide."]}, "run_times": {"this_property": ["r²SCAN DFPT Raman tensors and χ⁽²⁾ with their ground state (3 atoms, 5×5×5 k-mesh, 8×8×8 k-mesh for the density and further k-points of its own for the field's response): 40 s on 16 vCPUs (AMD EPYC)."]}}